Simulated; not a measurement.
{"formula": "Zr2TiNi2Pd2As4", "space_group": "Pm", "property": "orbital make-up of the electronic states", "method": {"name": "r²SCAN, with Löwdin's projections of the states", "program": "our DFT code", "known_error": "In our tests on 61 crystals, our DFT code and VASP agreed within 0.05 eV on a centre and 1 point on a share nine times in ten, but another choice of orbitals often changes a share by 10 to 60% of itself, and typically moves a centre by 0.1 eV, or by 0.3 for an early metal's d and 0.7 for a metal's p."}, "notes": ["Our DFT code projects the states on free atoms' orbitals, made orthogonal by Löwdin's method, and our own script averages over energy, so counts and shares are approximate.", "A shell's centre is the mean energy of the middle 80% of its filled states, over all its element's atoms, and its marks are the means around their 10% and 90% points. Its count includes its share of the bonds, so a formally empty shell has one too.", "Energies are from the Fermi level, and states are counted down to −12 eV, or −17 for Zr 4d, Ti 3d, As 4s and As 4p. A shell may have gaps between its marks, so its centre is a mean and needn't be a level. Weight in a distant band can pull a mark far out, and the centre too.", "Densities of states are of both spins, and are converged to about 5%, except beside narrow peaks and in dips. Those at the Fermi level are averaged over about 0.1 eV, so beside a steep edge they take in its tail.", "The rest of the states lies in shells that aren't named, such as most elements' outer s, or in no orbital, as between the atoms. Most metals' empty p shells aren't projected on, so their neighbours' counts and shares take in part of that weight."], "structure": {"cell": {"a": 6.43, "b": 3.811, "c": 7.493, "beta": 91.35}, "sites": [["Zr", "1a", 0, 0, 0], ["Zr", "1b", 0.0712, 0.5, 0.3808], ["Ti", "1a", 0.5036, 0, 0.8836], ["Ni", "1b", 0.167, 0.5, 0.7505], ["Ni", "1b", 0.6821, 0.5, 0.1297], ["Pd", "1a", 0.3864, 0, 0.2683], ["Pd", "1a", 0.8968, 0, 0.6274], ["As", "1a", 0.3036, 0, 0.5942], ["As", "1a", 0.7739, 0, 0.3044], ["As", "1b", 0.3014, 0.5, 0.0524], ["As", "1b", 0.7646, 0.5, 0.8171]], "relaxed_in": "r²SCAN", "starting_structure": "a calculated one from the Open Quantum Materials Database"}, "values": {"filled_shells": {"Zr 4d": {"electrons_per_atom": 3.1, "centre_eV": -3.02, "lower_mark_eV": -7.7, "upper_mark_eV": -0.7}, "Ti 3d": {"electrons_per_atom": 3.0, "centre_eV": -2.3, "lower_mark_eV": -6.3, "upper_mark_eV": -0.6}, "Ni 3d": {"electrons_per_atom": 8.9, "centre_eV": -2.13, "lower_mark_eV": -3.9, "upper_mark_eV": -0.9}, "Pd 4d": {"electrons_per_atom": 9.2, "centre_eV": -3.77, "lower_mark_eV": -5.5, "upper_mark_eV": -1.8}, "As 4s": {"electrons_per_atom": 1.6, "centre_eV": -12.12, "lower_mark_eV": -12.9, "upper_mark_eV": -8.1}, "As 4p": {"electrons_per_atom": 3.8, "centre_eV": -4.23, "lower_mark_eV": -6.3, "upper_mark_eV": -1.3}}, "states_at_the_fermi_level_per_eV_per_atom": 0.12, "mean_states_per_eV_per_atom_in_ranges_from_the_fermi_level": {"−1.5 to 0 eV": 0.64, "−0.3 to 0 eV": 0.14, "0 to 0.3 eV": 0.43, "0 to 1.5 eV": 0.59}, "shares_at_the_fermi_level_percent": {"Zr 4d": 24, "Ni 3d": 22, "Ti 3d": 21, "As 4p": 19, "Pd 4d": 9, "As 4s": 1, "the rest": 4}, "states_at_the_fermi_level_per_eV_per_atom_of_its_element": {"Zr 4d": 0.16, "Ti 3d": 0.28, "Ni 3d": 0.15, "Pd 4d": 0.061, "As 4s": 0.003, "As 4p": 0.062}}, "ground_state": {"method": "r²SCAN", "program": "our DFT code", "energy_above_hull_meV_per_atom": 26, "magnetic_order": "none"}, "notes_on_the_results": {"notes": ["Within 1.5 eV of the Fermi level the density of states, per eV and atom and averaged over about 0.1 eV, is highest (0.97) at −0.70 eV. Within 1.5 eV of the Fermi level it is lowest (0.10) at −0.05 eV."]}, "run_times": {"this_property": ["Our DFT code, r²SCAN single point with density of states (11 atoms, 270 k-points, 1,530-point k-mesh for the density of states): 2.3 min on 16 vCPUs (Intel Xeon)."]}}